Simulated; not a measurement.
{"material": "amorphous Nb₂Zr₂O₉ on GaN", "family": "amorphous insulators on GaN and silicon carbide", "design": {"channel": "GaN", "host": "Zr", "guest": "Nb", "share": 0.5, "nitrogen": 0}, "what": "one periodic stack of amorphous Nb₂Zr₂O₉ and GaN(0001), with two interfaces", "formula": "Ga120Nb16Zr16H18N120O81", "method": "Quenched from the melt with the learned potential PET-MAD, and partly relaxed in r²SCAN with the channel's inner planes held. The barriers use this stack's line-up, HSE06 edges for the channel, and dielectric-dependent PBE0 edges for the vibrating glass. The channel is two mirrored halves, whose backs are capped with hydrogen and face each other across a gap.", "check_against_measurements": {"summary": "Barriers for holes were compared with 18 photoemission values from three groups, mostly of simple oxides on GaN. A change of insulator within one group's values was 0.63 eV off, against 1.03 eV for predicting no change, but among the metal oxides alone it was hardly better than predicting no change. Barriers for electrons failed the same check (1.6 eV off, no better than no change), and oxynitrides, the interface's own dipole and the other properties are unchecked.", "properties": {"barrier for holes": {"bar": "missed, with an error in a change of 0.63 eV, where 0.5 was allowed and predicting no change gives 1.03", "least_change_taken_as_resolved": "0.65 eV"}}, "failed": {"barrier for electrons": "an error in a change of 1.63 eV, against a bar of 0.50 and 1.60 for predicting no change"}}, "known_limit": "Against 12 measured cases on GaN and SiC, ten of this method's conduction edges were within about 0.8 eV, as often high as low. MgO's was about 3 eV too low, and that of an oxide of Al and Ti 1.5 eV too high. So a change in the barrier for electrons between insulators was no better than predicting none.", "caveats": ["By our own rule, a cell is partly crystallised if its cations' strongest Bragg peak is over half a perfect crystal's. Glassy ones have 0.15 to 0.4 of it, and some lie between.", "The hybrid's gaps of these glasses can miss those of real films by about 2 eV either way. Silica's is 9.9 eV against a measured 8.9 (Afanas'ev and Stesmans, 2000), and MgO's barriers on GaN are 2.3 eV for holes and 0.1 for electrons, against a measured 1.2 and 2.8 (Supardan and colleagues, 2019)."], "against_photoemission": "This very pair wasn't compared. In the check's ZrO₂ on GaN, the insulator's conduction edge over the channel's valence edge is 0.32 eV below one group's measured value, and the barrier for holes is 0.75 eV above one group's measured value. This design may miss by another amount.", "quench_ps": 13.8, "partly_crystallised": false, "strongest_bragg_peak_of_the_cations": 0.199, "barriers_ev": {"electrons": 1.105, "holes": 1.084}, "r2scan_gap_at_one_k_point_ev": 2.43, "largest_force_left_ev_angstrom": 0.168, "structure_from_learned_potential": {"lattice_angstrom": [[9.567, 5.524, 0.0], [-9.567, 5.524, 0.0], [0.0, 0.0, 47.061]], "sites_fractional": [["Ga", 0.0025, 0.5052, 0.5973], ["Ga", 0.1716, 0.8399, 0.5949], ["Ga", 0.0014, 0.0034, 0.5969], ["Ga", 0.1641, 0.3343, 0.5982], ["Ga", 0.3374, 0.671, 0.5965], ["Ga", 0.3424, 0.1737, 0.5982], ["Ga", 0.5059, 0.5021, 0.5967], ["Ga", 0.6681, 0.8366, 0.5949], ["Ga", 0.5042, 0.0045, 0.5948], ["Ga", 0.6732, 0.3402, 0.5944], ["Ga", 0.8391, 0.6718, 0.5941], ["Ga", 0.8324, 0.1708, 0.5958], ["N", 0.1702, 0.6704, 0.5824], ["N", 0.3378, 0.0065, 0.5827], ["N", 0.1712, 0.1702, 0.5844], ["N", 0.3351, 0.5003, 0.5849], ["N", 0.5014, 0.8351, 0.582], ["N", 0.5039, 0.3383, 0.5819], ["N", 0.669, 0.669, 0.5818], ["N", 0.8356, 0.0039, 0.5826], ["N", 0.6695, 0.1715, 0.5813], ["N", 0.8413, 0.5077, 0.5817], ["N", 0.0053, 0.8409, 0.5824], ["N", 0.0008, 0.3381, 0.5831], ["Ga", 0.1668, 0.6666, 0.5412], ["Ga", 0.3341, 0.0015, 0.5412], ["Ga", 0.1678, 0.1674, 0.5421], ["Ga", 0.3335, 0.4997, 0.542], ["Ga", 0.4998, 0.8332, 0.5408], ["Ga", 0.5001, 0.3338, 0.541], ["Ga", 0.6664, 0.6663, 0.5408], ["Ga", 0.8339, 0.0006, 0.5411], ["Ga", 0.6673, 0.1673, 0.5405], ["Ga", 0.8349, 0.5009, 0.5407], ["Ga", 0.0009, 0.8348, 0.5409], ["Ga", 0.0002, 0.3343, 0.5415], ["N", 0.0, 0.5, 0.5274], ["N", 0.1667, 0.8333, 0.5274], ["N", 0.0, 0.0, 0.5274], ["N", 0.1667, 0.3333, 0.5274], ["N", 0.3333, 0.6667, 0.5274], ["N", 0.3333, 0.1667, 0.5274], ["N", 0.5, 0.5, 0.5274], ["N", 0.6667, 0.8333, 0.5274], ["N", 0.5, 0.0, 0.5274], ["N", 0.6667, 0.3333, 0.5274], ["N", 0.8333, 0.6667, 0.5274], ["N", 0.8333, 0.1667, 0.5274], ["Ga", 0.0, 0.5, 0.4858], ["Ga", 0.1667, 0.8333, 0.4858], ["Ga", 0.0, 0.0, 0.4858], ["Ga", 0.1667, 0.3333, 0.4858], ["Ga", 0.3333, 0.6667, 0.4858], ["Ga", 0.3333, 0.1667, 0.4858], ["Ga", 0.5, 0.5, 0.4858], ["Ga", 0.6667, 0.8333, 0.4858], ["Ga", 0.5, 0.0, 0.4858], ["Ga", 0.6667, 0.3333, 0.4858], ["Ga", 0.8333, 0.6667, 0.4858], ["Ga", 0.8333, 0.1667, 0.4858], ["N", 0.1667, 0.6667, 0.4722], ["N", 0.3333, 1.0, 0.4722], ["N", 0.1667, 0.1667, 0.4722], ["N", 0.3333, 0.5, 0.4722], ["N", 0.5, 0.8333, 0.4722], ["N", 0.5, 0.3333, 0.4722], ["N", 0.6667, 0.6667, 0.4722], ["N", 0.8333, 1.0, 0.4722], ["N", 0.6667, 0.1667, 0.4722], ["N", 0.8333, 0.5, 0.4722], ["N", 0.0, 0.8333, 0.4722], ["N", 1.0, 0.3333, 0.4722], ["Ga", 0.1667, 0.6667, 0.4306], ["Ga", 0.3333, 1.0, 0.4306], ["Ga", 0.1667, 0.1667, 0.4306], ["Ga", 0.3333, 0.5, 0.4306], ["Ga", 0.5, 0.8333, 0.4306], ["Ga", 0.5, 0.3333, 0.4306], ["Ga", 0.6667, 0.6667, 0.4306], ["Ga", 0.8333, 1.0, 0.4306], ["Ga", 0.6667, 0.1667, 0.4306], ["Ga", 0.8333, 0.5, 0.4306], ["Ga", 0.0, 0.8333, 0.4306], ["Ga", 1.0, 0.3333, 0.4306], ["N", 0.0, 0.5, 0.417], ["N", 0.1667, 0.8333, 0.417], ["N", 0.0, 0.0, 0.417], ["N", 0.1667, 0.3333, 0.417], ["N", 0.3333, 0.6667, 0.417], ["N", 0.3333, 0.1667, 0.417], ["N", 0.5, 0.5, 0.417], ["N", 0.6667, 0.8333, 0.417], ["N", 0.5, 0.0, 0.417], ["N", 0.6667, 0.3333, 0.417], ["N", 0.8333, 0.6667, 0.417], ["N", 0.8333, 0.1667, 0.417], ["Ga", 0.0, 0.5, 0.3755], ["Ga", 0.1667, 0.8333, 0.3755], ["Ga", 0.0, 0.0, 0.3755], ["Ga", 0.1667, 0.3333, 0.3755], ["Ga", 0.3333, 0.6667, 0.3755], ["Ga", 0.3333, 0.1667, 0.3755], ["Ga", 0.5, 0.5, 0.3755], ["Ga", 0.6667, 0.8333, 0.3755], ["Ga", 0.5, 0.0, 0.3755], ["Ga", 0.6667, 0.3333, 0.3755], ["Ga", 0.8333, 0.6667, 0.3755], ["Ga", 0.8333, 0.1667, 0.3755], ["N", 0.1667, 0.6667, 0.3618], ["N", 0.3333, 1.0, 0.3618], ["N", 0.1667, 0.1667, 0.3618], ["N", 0.3333, 0.5, 0.3618], ["N", 0.5, 0.8333, 0.3618], ["N", 0.5, 0.3333, 0.3618], ["N", 0.6667, 0.6667, 0.3618], ["N", 0.8333, 1.0, 0.3618], ["N", 0.6667, 0.1667, 0.3618], ["N", 0.8333, 0.5, 0.3618], ["N", 0.0, 0.8333, 0.3618], ["N", 1.0, 0.3333, 0.3618], ["H", 0.3333, 1.0, 0.3402], ["H", 0.1667, 0.1667, 0.3402], ["H", 0.3333, 0.5, 0.3402], ["H", 0.5, 0.8333, 0.3402], ["H", 0.6667, 0.6667, 0.3402], ["H", 0.6667, 0.1667, 0.3402], ["H", 0.8333, 0.5, 0.3402], ["H", 0.0, 0.8333, 0.3402], ["H", 1.0, 0.3333, 0.3402], ["Ga", 0.9992, 0.4994, 0.0012], ["Ga", 0.1653, 0.8328, 0.0008], ["Ga", 0.9992, 0.9967, 0.9968], ["Ga", 0.162, 0.3292, 0.9992], ["Ga", 0.3322, 0.6651, 0.0019], ["Ga", 0.3311, 0.1631, 0.0006], ["Ga", 0.4987, 0.4964, 0.9993], ["Ga", 0.6607, 0.8242, 0.9959], ["Ga", 0.4971, 0.9974, 0.0027], ["Ga", 0.6722, 0.3372, 0.0015], ["Ga", 0.8307, 0.6661, 0.0033], ["Ga", 0.8312, 0.1612, 0.0002], ["N", 0.1651, 0.6662, 0.0142], ["N", 0.3307, 0.9978, 0.0148], ["N", 0.1632, 0.1629, 0.013], ["N", 0.3304, 0.4957, 0.0127], ["N", 0.5015, 0.8309, 0.0139], ["N", 0.5004, 0.3313, 0.0136], ["N", 0.6614, 0.6635, 0.0137], ["N", 0.8299, 0.9911, 0.0118], ["N", 0.6665, 0.1664, 0.0136], ["N", 0.8349, 0.5011, 0.0155], ["N", 0.0003, 0.8347, 0.0134], ["N", 0.9961, 0.3309, 0.0136], ["Ga", 0.1663, 0.6668, 0.0555], ["Ga", 0.3329, 0.0, 0.0557], ["Ga", 0.1656, 0.1657, 0.0545], ["Ga", 0.3329, 0.4988, 0.0548], ["Ga", 0.5015, 0.8329, 0.0552], ["Ga", 0.5001, 0.3333, 0.055], ["Ga", 0.6651, 0.6668, 0.055], ["Ga", 0.8328, 0.9975, 0.0539], ["Ga", 0.6673, 0.167, 0.0553], ["Ga", 0.8337, 0.5, 0.0562], ["Ga", 0.0008, 0.8349, 0.0551], ["Ga", 0.9996, 0.3329, 0.0551], ["N", 0.0, 0.5, 0.0688], ["N", 0.1667, 0.8333, 0.0688], ["N", 0.0, 0.0, 0.0688], ["N", 0.1667, 0.3333, 0.0688], ["N", 0.3333, 0.6667, 0.0688], ["N", 0.3333, 0.1667, 0.0688], ["N", 0.5, 0.5, 0.0688], ["N", 0.6667, 0.8333, 0.0688], ["N", 0.5, 0.0, 0.0688], ["N", 0.6667, 0.3333, 0.0688], ["N", 0.8333, 0.6667, 0.0688], ["N", 0.8333, 0.1667, 0.0688], ["Ga", 0.0, 0.5, 0.1104], ["Ga", 0.1667, 0.8333, 0.1104], ["Ga", 0.0, 0.0, 0.1104], ["Ga", 0.1667, 0.3333, 0.1104], ["Ga", 0.3333, 0.6667, 0.1104], ["Ga", 0.3333, 0.1667, 0.1104], ["Ga", 0.5, 0.5, 0.1104], ["Ga", 0.6667, 0.8333, 0.1104], ["Ga", 0.5, 0.0, 0.1104], ["Ga", 0.6667, 0.3333, 0.1104], ["Ga", 0.8333, 0.6667, 0.1104], ["Ga", 0.8333, 0.1667, 0.1104], ["N", 0.1667, 0.6667, 0.124], ["N", 0.3333, 1.0, 0.124], ["N", 0.1667, 0.1667, 0.124], ["N", 0.3333, 0.5, 0.124], ["N", 0.5, 0.8333, 0.124], ["N", 0.5, 0.3333, 0.124], ["N", 0.6667, 0.6667, 0.124], ["N", 0.8333, 1.0, 0.124], ["N", 0.6667, 0.1667, 0.124], ["N", 0.8333, 0.5, 0.124], ["N", 0.0, 0.8333, 0.124], ["N", 1.0, 0.3333, 0.124], ["Ga", 0.1667, 0.6667, 0.1656], ["Ga", 0.3333, 1.0, 0.1656], ["Ga", 0.1667, 0.1667, 0.1656], ["Ga", 0.3333, 0.5, 0.1656], ["Ga", 0.5, 0.8333, 0.1656], ["Ga", 0.5, 0.3333, 0.1656], ["Ga", 0.6667, 0.6667, 0.1656], ["Ga", 0.8333, 1.0, 0.1656], ["Ga", 0.6667, 0.1667, 0.1656], ["Ga", 0.8333, 0.5, 0.1656], ["Ga", 0.0, 0.8333, 0.1656], ["Ga", 1.0, 0.3333, 0.1656], ["N", 0.0, 0.5, 0.1792], ["N", 0.1667, 0.8333, 0.1792], ["N", 0.0, 0.0, 0.1792], ["N", 0.1667, 0.3333, 0.1792], ["N", 0.3333, 0.6667, 0.1792], ["N", 0.3333, 0.1667, 0.1792], ["N", 0.5, 0.5, 0.1792], ["N", 0.6667, 0.8333, 0.1792], ["N", 0.5, 0.0, 0.1792], ["N", 0.6667, 0.3333, 0.1792], ["N", 0.8333, 0.6667, 0.1792], ["N", 0.8333, 0.1667, 0.1792], ["Ga", 0.0, 0.5, 0.2208], ["Ga", 0.1667, 0.8333, 0.2208], ["Ga", 0.0, 0.0, 0.2208], ["Ga", 0.1667, 0.3333, 0.2208], ["Ga", 0.3333, 0.6667, 0.2208], ["Ga", 0.3333, 0.1667, 0.2208], ["Ga", 0.5, 0.5, 0.2208], ["Ga", 0.6667, 0.8333, 0.2208], ["Ga", 0.5, 0.0, 0.2208], ["Ga", 0.6667, 0.3333, 0.2208], ["Ga", 0.8333, 0.6667, 0.2208], ["Ga", 0.8333, 0.1667, 0.2208], ["N", 0.1667, 0.6667, 0.2344], ["N", 0.3333, 1.0, 0.2344], ["N", 0.1667, 0.1667, 0.2344], ["N", 0.3333, 0.5, 0.2344], ["N", 0.5, 0.8333, 0.2344], ["N", 0.5, 0.3333, 0.2344], ["N", 0.6667, 0.6667, 0.2344], ["N", 0.8333, 1.0, 0.2344], ["N", 0.6667, 0.1667, 0.2344], ["N", 0.8333, 0.5, 0.2344], ["N", 0.0, 0.8333, 0.2344], ["N", 1.0, 0.3333, 0.2344], ["H", 0.3333, 1.0, 0.256], ["H", 0.1667, 0.1667, 0.256], ["H", 0.3333, 0.5, 0.256], ["H", 0.5, 0.8333, 0.256], ["H", 0.6667, 0.6667, 0.256], ["H", 0.6667, 0.1667, 0.256], ["H", 0.8333, 0.5, 0.256], ["H", 0.0, 0.8333, 0.256], ["H", 1.0, 0.3333, 0.256], ["O", 0.3723, 0.4939, 0.9096], ["O", 0.2351, 0.7051, 0.9081], ["Zr", 0.0001, 0.1678, 0.9349], ["Nb", 0.6365, 0.8652, 0.7159], ["O", 0.3174, 0.5673, 0.7896], ["O", 0.0275, 0.0461, 0.8483], ["Zr", 0.7068, 0.4702, 0.8757], ["O", 0.8826, 0.6259, 0.8579], ["Zr", 0.5573, 0.632, 0.9269], ["Nb", 0.6551, 0.0721, 0.6638], ["Nb", 0.2328, 0.8983, 0.7871], ["O", 0.5646, 0.4984, 0.8558], ["Zr", 0.2681, 0.3152, 0.8883], ["O", 0.1154, 0.8839, 0.7564], ["O", 0.0275, 0.4249, 0.803], ["O", 0.6291, 0.7834, 0.9572], ["O", 0.319, 0.6859, 0.9632], ["O", 0.079, 0.3149, 0.9005], ["O", 0.1855, 0.8556, 0.9608], ["O", 0.5002, 0.4801, 0.9599], ["O", 0.6252, 0.6924, 0.8017], ["Zr", 0.1201, 0.9424, 0.9245], ["O", 0.0734, 0.8642, 0.8768], ["O", 0.4755, 0.7194, 0.7324], ["Nb", 0.9852, 0.1537, 0.6578], ["Nb", 0.973, 0.8552, 0.843], ["Nb", 0.7472, 0.6286, 0.7817], ["O", 0.4863, 0.9833, 0.9636], ["O", 0.2205, 0.7415, 0.8537], ["O", 0.3091, 0.1654, 0.8585], ["O", 0.1971, 0.7274, 0.692], ["O", 0.3256, 0.6788, 0.6359], ["O", 0.415, 0.0252, 0.7995], ["Zr", 0.2049, 0.8745, 0.7197], ["Zr", 0.5073, 0.3087, 0.9414], ["Nb", 0.8133, 0.6991, 0.7142], ["O", 0.5373, 0.014, 0.6328], ["O", 0.55, 0.8991, 0.6841], ["O", 0.6961, 0.3708, 0.9618], ["Zr", 0.5498, 0.3254, 0.659], ["O", 0.9946, 0.8031, 0.7046], ["Nb", 0.6956, 0.6837, 0.6526], ["O", 0.4841, 0.9769, 0.866], ["O", 0.5449, 0.2288, 0.7568], ["O", 0.7165, 0.5616, 0.685], ["O", 0.6609, 0.4503, 0.7954], ["O", 0.5401, 0.5283, 0.7597], ["O", 0.66, 0.8112, 0.6338], ["O", 0.0543, 0.4869, 0.8595], ["O", 0.7355, 0.7975, 0.6879], ["O", 0.8461, 0.7032, 0.6333], ["O", 0.3075, 0.9813, 0.9127], ["Zr", 0.4011, 0.7844, 0.8777], ["O", 0.4241, 0.3588, 0.6896], ["O", 0.1822, 0.8398, 0.6343], ["O", 0.9935, 0.7189, 0.9201], ["O", 0.026, 0.5382, 0.6367], ["O", 0.823, 0.6023, 0.7471], ["O", 0.9832, 0.52, 0.9623], ["O", 0.6535, 0.2787, 0.8659], ["Nb", 0.2751, 0.2229, 0.7073], ["O", 0.879, 0.4589, 0.9019], ["O", 0.059, 0.1796, 0.7991], ["O", 0.8239, 0.0865, 0.6835], ["O", 0.5449, 0.5135, 0.6369], ["Zr", 0.0553, 0.6574, 0.8812], ["Nb", 0.9256, 0.236, 0.8061], ["O", 0.8168, 0.1321, 0.9613], ["O", 0.7452, 0.7915, 0.7411], ["O", 0.8258, 0.1604, 0.6353], ["Zr", 0.6506, 0.0601, 0.933], ["O", 0.3559, 0.9179, 0.7493], ["O", 0.2828, 0.0607, 0.7017], ["O", 0.664, 0.0162, 0.736], ["O", 0.696, 0.3648, 0.6321], ["O", 0.1208, 0.3053, 0.9615], ["Nb", 0.1806, 0.6919, 0.6525], ["O", 0.3994, 0.6655, 0.8429], ["O", 0.6089, 0.1948, 0.6799], ["O", 0.3564, 0.2574, 0.8015], ["O", 0.7946, 0.8189, 0.8508], ["O", 0.0088, 0.9982, 0.9564], ["O", 0.8297, 0.6659, 0.9643], ["O", 0.4937, 0.8756, 0.9179], ["O", 0.582, 0.1816, 0.9191], ["Nb", 0.8624, 0.5521, 0.9412], ["O", 0.8734, 0.2034, 0.8439], ["O", 0.1136, 0.3081, 0.6365], ["O", 0.9859, 0.0152, 0.6368], ["O", 0.146, 0.9638, 0.8151], ["O", 0.1383, 0.1248, 0.9103], ["Nb", 0.4772, 0.3364, 0.7713], ["O", 0.6805, 0.5353, 0.9162], ["Zr", 0.4549, 0.1298, 0.8797], ["Zr", 0.9142, 0.3059, 0.8806], ["Nb", 0.3256, 0.825, 0.9411], ["O", 0.7587, 0.1613, 0.7863], ["O", 0.8937, 0.7375, 0.8059], ["Nb", 0.1932, 0.1757, 0.8275], ["O", 0.3879, 0.2048, 0.6359], ["O", 0.181, 0.7204, 0.7981], ["O", 0.5274, 0.8558, 0.7839], ["O", 0.3125, 0.2712, 0.7455], ["O", 0.5692, 0.7355, 0.8873], ["O", 0.2203, 0.3386, 0.8466], ["O", 0.8203, 0.1291, 0.9072], ["Nb", 0.4833, 0.6802, 0.7731], ["Zr", 0.1976, 0.5856, 0.8247], ["O", 0.3459, 0.1684, 0.9618], ["Zr", 0.5593, 0.0509, 0.7694], ["Zr", 0.5905, 0.6788, 0.8467], ["O", 0.4404, 0.2954, 0.9017], ["O", 0.1073, 0.1977, 0.6914]]}, "structure_after_r2scan": {"lattice_angstrom": [[9.567, 5.524, 0.0], [-9.567, 5.524, 0.0], [0.0, 0.0, 47.061]], "sites_fractional": [["Ga", 0.0011, 0.5031, 0.5971], ["Ga", 0.1704, 0.8378, 0.5953], ["Ga", 0.9998, 0.0015, 0.5968], ["Ga", 0.1613, 0.3307, 0.5983], ["Ga", 0.3355, 0.6682, 0.5964], ["Ga", 0.3408, 0.1723, 0.5982], ["Ga", 0.5039, 0.5001, 0.5966], ["Ga", 0.6666, 0.8339, 0.5958], ["Ga", 0.5018, 0.0022, 0.594], ["Ga", 0.6707, 0.3377, 0.5947], ["Ga", 0.837, 0.6696, 0.5948], ["Ga", 0.8308, 0.1698, 0.5959], ["N", 0.169, 0.6689, 0.5823], ["N", 0.3355, 0.0046, 0.5826], ["N", 0.169, 0.1678, 0.5843], ["N", 0.3327, 0.4974, 0.5849], ["N", 0.5007, 0.833, 0.5822], ["N", 0.5028, 0.337, 0.5818], ["N", 0.6679, 0.6678, 0.5821], ["N", 0.8335, 0.0022, 0.583], ["N", 0.6682, 0.1697, 0.5813], ["N", 0.8391, 0.5057, 0.582], ["N", 0.0032, 0.8383, 0.5828], ["N", 0.9993, 0.336, 0.5831], ["Ga", 0.1667, 0.6666, 0.5412], ["Ga", 0.3335, 0.0013, 0.5411], ["Ga", 0.1675, 0.167, 0.5421], ["Ga", 0.3331, 0.4991, 0.542], ["Ga", 0.5, 0.8329, 0.5409], ["Ga", 0.5, 0.3337, 0.541], ["Ga", 0.6664, 0.6664, 0.5409], ["Ga", 0.8333, 0.0003, 0.5413], ["Ga", 0.6673, 0.1674, 0.5405], ["Ga", 0.8346, 0.5008, 0.5409], ["Ga", 0.0006, 0.8344, 0.5411], ["Ga", 0.0001, 0.3341, 0.5415], ["N", 0.0, 0.5, 0.5274], ["N", 0.1667, 0.8333, 0.5274], ["N", 0.0, 0.0, 0.5274], ["N", 0.1667, 0.3333, 0.5274], ["N", 0.3333, 0.6667, 0.5274], ["N", 0.3333, 0.1667, 0.5274], ["N", 0.5, 0.5, 0.5274], ["N", 0.6667, 0.8333, 0.5274], ["N", 0.5, 0.0, 0.5274], ["N", 0.6667, 0.3333, 0.5274], ["N", 0.8333, 0.6667, 0.5274], ["N", 0.8333, 0.1667, 0.5274], ["Ga", 0.0, 0.5, 0.4858], ["Ga", 0.1667, 0.8333, 0.4858], ["Ga", 0.0, 0.0, 0.4858], ["Ga", 0.1667, 0.3333, 0.4858], ["Ga", 0.3333, 0.6667, 0.4858], ["Ga", 0.3333, 0.1667, 0.4858], ["Ga", 0.5, 0.5, 0.4858], ["Ga", 0.6667, 0.8333, 0.4858], ["Ga", 0.5, 0.0, 0.4858], ["Ga", 0.6667, 0.3333, 0.4858], ["Ga", 0.8333, 0.6667, 0.4858], ["Ga", 0.8333, 0.1667, 0.4858], ["N", 0.1667, 0.6667, 0.4722], ["N", 0.3333, 1.0, 0.4722], ["N", 0.1667, 0.1667, 0.4722], ["N", 0.3333, 0.5, 0.4722], ["N", 0.5, 0.8333, 0.4722], ["N", 0.5, 0.3333, 0.4722], ["N", 0.6667, 0.6667, 0.4722], ["N", 0.8333, 1.0, 0.4722], ["N", 0.6667, 0.1667, 0.4722], ["N", 0.8333, 0.5, 0.4722], ["N", 0.0, 0.8333, 0.4722], ["N", 1.0, 0.3333, 0.4722], ["Ga", 0.1667, 0.6667, 0.4306], ["Ga", 0.3333, 1.0, 0.4306], ["Ga", 0.1667, 0.1667, 0.4306], ["Ga", 0.3333, 0.5, 0.4306], ["Ga", 0.5, 0.8333, 0.4306], ["Ga", 0.5, 0.3333, 0.4306], ["Ga", 0.6667, 0.6667, 0.4306], ["Ga", 0.8333, 1.0, 0.4306], ["Ga", 0.6667, 0.1667, 0.4306], ["Ga", 0.8333, 0.5, 0.4306], ["Ga", 0.0, 0.8333, 0.4306], ["Ga", 1.0, 0.3333, 0.4306], ["N", 0.0, 0.5, 0.417], ["N", 0.1667, 0.8333, 0.417], ["N", 0.0, 0.0, 0.417], ["N", 0.1667, 0.3333, 0.417], ["N", 0.3333, 0.6667, 0.417], ["N", 0.3333, 0.1667, 0.417], ["N", 0.5, 0.5, 0.417], ["N", 0.6667, 0.8333, 0.417], ["N", 0.5, 0.0, 0.417], ["N", 0.6667, 0.3333, 0.417], ["N", 0.8333, 0.6667, 0.417], ["N", 0.8333, 0.1667, 0.417], ["Ga", 0.0, 0.5, 0.3755], ["Ga", 0.1667, 0.8333, 0.3755], ["Ga", 0.0, 0.0, 0.3755], ["Ga", 0.1667, 0.3333, 0.3755], ["Ga", 0.3333, 0.6667, 0.3755], ["Ga", 0.3333, 0.1667, 0.3755], ["Ga", 0.5, 0.5, 0.3755], ["Ga", 0.6667, 0.8333, 0.3755], ["Ga", 0.5, 0.0, 0.3755], ["Ga", 0.6667, 0.3333, 0.3755], ["Ga", 0.8333, 0.6667, 0.3755], ["Ga", 0.8333, 0.1667, 0.3755], ["N", 0.1667, 0.6667, 0.3618], ["N", 0.3333, 1.0, 0.3618], ["N", 0.1667, 0.1667, 0.3618], ["N", 0.3333, 0.5, 0.3618], ["N", 0.5, 0.8333, 0.3618], ["N", 0.5, 0.3333, 0.3618], ["N", 0.6667, 0.6667, 0.3618], ["N", 0.8333, 1.0, 0.3618], ["N", 0.6667, 0.1667, 0.3618], ["N", 0.8333, 0.5, 0.3618], ["N", 0.0, 0.8333, 0.3618], ["N", 1.0, 0.3333, 0.3618], ["H", 0.3333, 1.0, 0.3402], ["H", 0.1667, 0.1667, 0.3402], ["H", 0.3333, 0.5, 0.3402], ["H", 0.5, 0.8333, 0.3402], ["H", 0.6667, 0.6667, 0.3402], ["H", 0.6667, 0.1667, 0.3402], ["H", 0.8333, 0.5, 0.3402], ["H", 0.0, 0.8333, 0.3402], ["H", 1.0, 0.3333, 0.3402], ["Ga", 0.999, 0.4991, 0.0013], ["Ga", 0.1661, 0.8331, 0.0005], ["Ga", 0.9994, 0.9967, 0.9967], ["Ga", 0.1623, 0.3292, 0.9991], ["Ga", 0.3323, 0.6652, 0.0017], ["Ga", 0.3316, 0.1635, 0.0005], ["Ga", 0.499, 0.4967, 0.9989], ["Ga", 0.6611, 0.8243, 0.9958], ["Ga", 0.4975, 0.9969, 0.0025], ["Ga", 0.6717, 0.3369, 0.0013], ["Ga", 0.831, 0.666, 0.0029], ["Ga", 0.8315, 0.161, 0.0001], ["N", 0.1653, 0.6663, 0.0141], ["N", 0.3313, 0.9979, 0.0146], ["N", 0.1636, 0.1629, 0.0129], ["N", 0.331, 0.4961, 0.0126], ["N", 0.5017, 0.8307, 0.0138], ["N", 0.5007, 0.3318, 0.0136], ["N", 0.6619, 0.6635, 0.0135], ["N", 0.8304, 0.9912, 0.0118], ["N", 0.6667, 0.1662, 0.0134], ["N", 0.8347, 0.5009, 0.0154], ["N", 0.0008, 0.8345, 0.0132], ["N", 0.9964, 0.3308, 0.0136], ["Ga", 0.1664, 0.667, 0.0554], ["Ga", 0.3329, 0.0, 0.0556], ["Ga", 0.1656, 0.1656, 0.0545], ["Ga", 0.333, 0.4988, 0.0546], ["Ga", 0.5014, 0.8329, 0.0551], ["Ga", 0.5001, 0.3335, 0.055], ["Ga", 0.6651, 0.6667, 0.0549], ["Ga", 0.8328, 0.9974, 0.0539], ["Ga", 0.6672, 0.167, 0.0552], ["Ga", 0.8336, 0.5, 0.0561], ["Ga", 0.0008, 0.8348, 0.0549], ["Ga", 0.9996, 0.3329, 0.055], ["N", 0.0, 0.5, 0.0688], ["N", 0.1667, 0.8333, 0.0688], ["N", 0.0, 0.0, 0.0688], ["N", 0.1667, 0.3333, 0.0688], ["N", 0.3333, 0.6667, 0.0688], ["N", 0.3333, 0.1667, 0.0688], ["N", 0.5, 0.5, 0.0688], ["N", 0.6667, 0.8333, 0.0688], ["N", 0.5, 0.0, 0.0688], ["N", 0.6667, 0.3333, 0.0688], ["N", 0.8333, 0.6667, 0.0688], ["N", 0.8333, 0.1667, 0.0688], ["Ga", 0.0, 0.5, 0.1104], ["Ga", 0.1667, 0.8333, 0.1104], ["Ga", 0.0, 0.0, 0.1104], ["Ga", 0.1667, 0.3333, 0.1104], ["Ga", 0.3333, 0.6667, 0.1104], ["Ga", 0.3333, 0.1667, 0.1104], ["Ga", 0.5, 0.5, 0.1104], ["Ga", 0.6667, 0.8333, 0.1104], ["Ga", 0.5, 0.0, 0.1104], ["Ga", 0.6667, 0.3333, 0.1104], ["Ga", 0.8333, 0.6667, 0.1104], ["Ga", 0.8333, 0.1667, 0.1104], ["N", 0.1667, 0.6667, 0.124], ["N", 0.3333, 1.0, 0.124], ["N", 0.1667, 0.1667, 0.124], ["N", 0.3333, 0.5, 0.124], ["N", 0.5, 0.8333, 0.124], ["N", 0.5, 0.3333, 0.124], ["N", 0.6667, 0.6667, 0.124], ["N", 0.8333, 1.0, 0.124], ["N", 0.6667, 0.1667, 0.124], ["N", 0.8333, 0.5, 0.124], ["N", 0.0, 0.8333, 0.124], ["N", 1.0, 0.3333, 0.124], ["Ga", 0.1667, 0.6667, 0.1656], ["Ga", 0.3333, 1.0, 0.1656], ["Ga", 0.1667, 0.1667, 0.1656], ["Ga", 0.3333, 0.5, 0.1656], ["Ga", 0.5, 0.8333, 0.1656], ["Ga", 0.5, 0.3333, 0.1656], ["Ga", 0.6667, 0.6667, 0.1656], ["Ga", 0.8333, 1.0, 0.1656], ["Ga", 0.6667, 0.1667, 0.1656], ["Ga", 0.8333, 0.5, 0.1656], ["Ga", 0.0, 0.8333, 0.1656], ["Ga", 1.0, 0.3333, 0.1656], ["N", 0.0, 0.5, 0.1792], ["N", 0.1667, 0.8333, 0.1792], ["N", 0.0, 0.0, 0.1792], ["N", 0.1667, 0.3333, 0.1792], ["N", 0.3333, 0.6667, 0.1792], ["N", 0.3333, 0.1667, 0.1792], ["N", 0.5, 0.5, 0.1792], ["N", 0.6667, 0.8333, 0.1792], ["N", 0.5, 0.0, 0.1792], ["N", 0.6667, 0.3333, 0.1792], ["N", 0.8333, 0.6667, 0.1792], ["N", 0.8333, 0.1667, 0.1792], ["Ga", 0.0, 0.5, 0.2208], ["Ga", 0.1667, 0.8333, 0.2208], ["Ga", 0.0, 0.0, 0.2208], ["Ga", 0.1667, 0.3333, 0.2208], ["Ga", 0.3333, 0.6667, 0.2208], ["Ga", 0.3333, 0.1667, 0.2208], ["Ga", 0.5, 0.5, 0.2208], ["Ga", 0.6667, 0.8333, 0.2208], ["Ga", 0.5, 0.0, 0.2208], ["Ga", 0.6667, 0.3333, 0.2208], ["Ga", 0.8333, 0.6667, 0.2208], ["Ga", 0.8333, 0.1667, 0.2208], ["N", 0.1667, 0.6667, 0.2344], ["N", 0.3333, 1.0, 0.2344], ["N", 0.1667, 0.1667, 0.2344], ["N", 0.3333, 0.5, 0.2344], ["N", 0.5, 0.8333, 0.2344], ["N", 0.5, 0.3333, 0.2344], ["N", 0.6667, 0.6667, 0.2344], ["N", 0.8333, 1.0, 0.2344], ["N", 0.6667, 0.1667, 0.2344], ["N", 0.8333, 0.5, 0.2344], ["N", 0.0, 0.8333, 0.2344], ["N", 1.0, 0.3333, 0.2344], ["H", 0.3333, 1.0, 0.256], ["H", 0.1667, 0.1667, 0.256], ["H", 0.3333, 0.5, 0.256], ["H", 0.5, 0.8333, 0.256], ["H", 0.6667, 0.6667, 0.256], ["H", 0.6667, 0.1667, 0.256], ["H", 0.8333, 0.5, 0.256], ["H", 0.0, 0.8333, 0.256], ["H", 1.0, 0.3333, 0.256], ["O", 0.3731, 0.4915, 0.9093], ["O", 0.2364, 0.703, 0.9077], ["Zr", 0.0018, 0.1676, 0.935], ["Nb", 0.6224, 0.8647, 0.7102], ["O", 0.3099, 0.5579, 0.7879], ["O", 0.0235, 0.0323, 0.8495], ["Zr", 0.7025, 0.466, 0.8758], ["O", 0.8805, 0.6226, 0.8582], ["Zr", 0.5578, 0.6333, 0.9265], ["Nb", 0.6462, 0.0757, 0.6626], ["Nb", 0.2228, 0.883, 0.7868], ["O", 0.5605, 0.492, 0.8556], ["Zr", 0.2684, 0.3132, 0.888], ["O", 0.1022, 0.8668, 0.7565], ["O", 0.02, 0.411, 0.8035], ["O", 0.6303, 0.7849, 0.957], ["O", 0.3204, 0.6848, 0.9629], ["O", 0.0779, 0.3107, 0.9002], ["O", 0.1875, 0.8545, 0.9606], ["O", 0.5, 0.4796, 0.9596], ["O", 0.6097, 0.6675, 0.8007], ["Zr", 0.1206, 0.9405, 0.9243], ["O", 0.0697, 0.856, 0.8769], ["O", 0.4836, 0.7104, 0.7297], ["Nb", 0.9727, 0.1416, 0.6576], ["Nb", 0.9664, 0.84, 0.8426], ["Nb", 0.7396, 0.6125, 0.7802], ["O", 0.487, 0.9809, 0.9634], ["O", 0.2169, 0.7335, 0.8531], ["O", 0.3055, 0.1569, 0.8585], ["O", 0.1903, 0.7101, 0.6916], ["O", 0.3245, 0.6724, 0.6357], ["O", 0.4068, 0.0051, 0.7993], ["Zr", 0.1892, 0.8514, 0.7199], ["Zr", 0.5068, 0.308, 0.941], ["Nb", 0.7923, 0.6548, 0.7168], ["O", 0.5282, 0.0139, 0.6322], ["O", 0.5224, 0.8985, 0.6832], ["O", 0.6941, 0.3683, 0.9617], ["Zr", 0.5437, 0.3262, 0.6595], ["O", 0.9724, 0.7575, 0.7064], ["Nb", 0.6903, 0.676, 0.6539], ["O", 0.4808, 0.9726, 0.8651], ["O", 0.5294, 0.2057, 0.7557], ["O", 0.6906, 0.5346, 0.6843], ["O", 0.6358, 0.4287, 0.7948], ["O", 0.516, 0.4996, 0.7577], ["O", 0.6578, 0.8059, 0.635], ["O", 0.0486, 0.4804, 0.8595], ["O", 0.7226, 0.774, 0.6917], ["O", 0.8387, 0.693, 0.6342], ["O", 0.3071, 0.9786, 0.9126], ["Zr", 0.4004, 0.7811, 0.8769], ["O", 0.4024, 0.335, 0.6898], ["O", 0.179, 0.8323, 0.6346], ["O", 0.9958, 0.7148, 0.9205], ["O", 0.0232, 0.53, 0.6363], ["O", 0.8003, 0.5468, 0.7469], ["O", 0.981, 0.5149, 0.9624], ["O", 0.6524, 0.2758, 0.8658], ["Nb", 0.253, 0.1992, 0.7074], ["O", 0.8756, 0.4556, 0.9022], ["O", 0.0445, 0.1621, 0.8004], ["O", 0.7945, 0.0519, 0.6821], ["O", 0.5394, 0.5112, 0.6367], ["Zr", 0.0557, 0.6532, 0.8815], ["Nb", 0.9146, 0.2222, 0.8065], ["O", 0.818, 0.133, 0.9613], ["O", 0.7443, 0.7412, 0.7478], ["O", 0.8194, 0.1614, 0.6358], ["Zr", 0.6513, 0.0586, 0.9329], ["O", 0.3426, 0.8986, 0.749], ["O", 0.2545, 0.0332, 0.701], ["O", 0.6615, 0.001, 0.7357], ["O", 0.6881, 0.3557, 0.6325], ["O", 0.1238, 0.3045, 0.9614], ["Nb", 0.1779, 0.6831, 0.6522], ["O", 0.3936, 0.6562, 0.8425], ["O", 0.6058, 0.1967, 0.6807], ["O", 0.3372, 0.2294, 0.8007], ["O", 0.7889, 0.8124, 0.8479], ["O", 0.0084, 0.9963, 0.9563], ["O", 0.8294, 0.6634, 0.964], ["O", 0.4944, 0.8738, 0.9172], ["O", 0.5817, 0.1791, 0.9189], ["Nb", 0.8624, 0.5489, 0.941], ["O", 0.8674, 0.1937, 0.8445], ["O", 0.1041, 0.2923, 0.6362], ["O", 0.9767, 0.0052, 0.6368], ["O", 0.1332, 0.945, 0.8152], ["O", 0.1421, 0.1249, 0.9107], ["Nb", 0.4651, 0.3148, 0.7713], ["O", 0.68, 0.5351, 0.9162], ["Zr", 0.4538, 0.1262, 0.8793], ["Zr", 0.9107, 0.3008, 0.8806], ["Nb", 0.3271, 0.8236, 0.9408], ["O", 0.7462, 0.1465, 0.7869], ["O", 0.8819, 0.7159, 0.8051], ["Nb", 0.1837, 0.1621, 0.8281], ["O", 0.3828, 0.2049, 0.6357], ["O", 0.1695, 0.7048, 0.7974], ["O", 0.5234, 0.8385, 0.7816], ["O", 0.293, 0.2434, 0.745], ["O", 0.5679, 0.7312, 0.8864], ["O", 0.2149, 0.3293, 0.8464], ["O", 0.8204, 0.1258, 0.9073], ["Nb", 0.4773, 0.6613, 0.7708], ["Zr", 0.1922, 0.5746, 0.8241], ["O", 0.3477, 0.1676, 0.9618], ["Zr", 0.55, 0.0327, 0.7692], ["Zr", 0.5851, 0.6707, 0.8454], ["O", 0.4437, 0.2946, 0.9009], ["O", 0.0843, 0.1794, 0.6916]]}, "definitions": "The barrier for holes is the channel's valence edge less the insulator's, and that for electrons is the insulator's conduction edge less the channel's. By our own rule, the glass's valence edge passes over one filled level for every 20 anions, which in oxides usually puts it 0.2 to 0.7 eV under the highest, and with nitrogen can put it further. Its conduction edge passes over up to as many empty levels that are spread over fewer than ten atoms.", "run_times": ["r²SCAN and HSE06 on the channel's crystal (4 atoms): 11 s on 16 vCPUs (Intel Xeon).", "melt, quench and vibrations of the glass with PET-MAD, 6 runs (104 atoms): 1,375 to 3,407 s each on 4 vCPUs (AMD EPYC).", "r²SCAN relaxation of the glass in the DFT code, 6 runs (104 atoms): 131 to 710 s each on 16 vCPUs (AMD EPYC, Intel Xeon).", "levels of the glass in the DFT code, once with HSE06 and twice with dielectric-dependent PBE0, 6 runs (104 atoms): 234 to 483 s each on 16 vCPUs (AMD EPYC, Intel Xeon).", "melt and quench of the insulator on the channel with PET-MAD, 10 runs (281 atoms): 686 to 1,755 s each on 16 vCPUs (AMD EPYC, Intel Xeon).", "r²SCAN relaxation of the stack in the DFT code, 10 runs (371 atoms): 655 to 1,370 s each on 16 vCPUs (Intel Xeon)."]}